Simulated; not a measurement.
{"formula": "Ba2Pt4Zn3Ge", "space_group": "P-4m2", "property": "orbital make-up of the electronic states", "method": {"name": "r²SCAN, with Löwdin's projections of the states", "program": "our DFT code", "known_error": "In our tests on 61 crystals, our DFT code and VASP agreed within 0.05 eV on a centre and 1 point on a share nine times in ten, but another choice of orbitals often changes a share by 10 to 60% of itself, and typically moves a centre by 0.1 eV, or by 0.3 for an early metal's d and 0.7 for a metal's p."}, "notes": ["Our DFT code projects the states on free atoms' orbitals, made orthogonal by Löwdin's method, and our own script averages over energy, so counts and shares are approximate.", "A shell's centre is the mean energy of the middle 80% of its filled states, over all its element's atoms, and its marks are the means around their 10% and 90% points. Its count includes its share of the bonds, so a formally empty shell has one too.", "In our tests against measurement (in arXiv:1505.05245 and arXiv:2007.11150), r²SCAN put the d states of Zn and Cd 1.6 to 3.2 eV too high.", "Energies are from the Fermi level, and states are counted down to −12 eV, or −17 for Ba 5p, Zn 3d, Ge 4s and Ge 4p. A shell may have gaps between its marks, so its centre is a mean and needn't be a level. Weight in a distant band can pull a mark far out, and the centre too.", "Densities of states are of both spins, and are converged to about 5%, except beside narrow peaks and in dips. Those at the Fermi level are averaged over about 0.1 eV, so beside a steep edge they take in its tail.", "The rest of the states lies in shells that aren't named, such as most elements' outer s, or in no orbital, as between the atoms. Most metals' empty p shells aren't projected on, so their neighbours' counts and shares take in part of that weight.", "The empty d shell of Ba is projected on for the shares, and not for the counts.", "The d shell of Ba is wide enough to take in part of the neighbours' states, so its weight at the Fermi level can be too high.", "These states are calculated without spin–orbit coupling, which would split Ba 5p and Pt 5d."], "structure": {"cell": {"a": 4.495, "c": 10.269}, "sites": [["Ba", "2g", 0, 0.5, 0.2429], ["Pt", "1a", 0, 0, 0], ["Pt", "1b", 0.5, 0.5, 0], ["Pt", "2g", 0, 0.5, 0.6164], ["Zn", "1c", 0.5, 0.5, 0.5], ["Zn", "2g", 0, 0.5, 0.874], ["Ge", "1d", 0, 0, 0.5]], "relaxed_in": "r²SCAN", "starting_structure": "a calculated one from the Alexandria database"}, "values": {"filled_shells": {"Ba 5p": {"electrons_per_atom": 6.0, "centre_eV": -13.25, "lower_mark_eV": -13.4, "upper_mark_eV": -12.2}, "Pt 5d": {"electrons_per_atom": 9.3, "centre_eV": -3.09, "lower_mark_eV": -4.9, "upper_mark_eV": -1.9}, "Zn 3d": {"electrons_per_atom": 10.0, "centre_eV": -7.25, "lower_mark_eV": -7.5, "upper_mark_eV": -6.8}, "Ge 4s": {"electrons_per_atom": 1.7, "centre_eV": -8.64, "lower_mark_eV": -10.3, "upper_mark_eV": -2.0}, "Ge 4p": {"electrons_per_atom": 3.1, "centre_eV": -3.47, "lower_mark_eV": -6.6, "upper_mark_eV": -0.4}}, "states_at_the_fermi_level_per_eV_per_atom": 0.55, "mean_states_per_eV_per_atom_in_ranges_from_the_fermi_level": {"−1.5 to 0 eV": 0.37, "−0.3 to 0 eV": 0.49, "0 to 0.3 eV": 0.45, "0 to 1.5 eV": 0.43}, "shares_at_the_fermi_level_percent": {"Pt 5d": 28, "Ba 5d": 22, "Ge 4p": 17, "Ge 4s": 1, "the rest": 32}, "states_at_the_fermi_level_per_eV_per_atom_of_its_element": {"Ba 5d": 0.59, "Pt 5d": 0.39, "Zn 3d": 0.008, "Ge 4s": 0.032, "Ge 4p": 0.92}}, "ground_state": {"method": "r²SCAN", "program": "our DFT code", "energy_above_hull_meV_per_atom": 94, "magnetic_order": "none"}, "notes_on_the_results": {"notes": ["Within 1.5 eV of the Fermi level the density of states, per eV and atom and averaged over about 0.1 eV, is highest (0.60) at −0.05 eV. Within 1.5 eV of the Fermi level it is lowest (0.20) at −0.45 eV."]}, "run_times": {"this_property": ["Our DFT code, r²SCAN single point with density of states, 2 runs (10 atoms, 256 k-points, 1,575-point k-mesh for the density of states): 32 to 55 s each on 16 vCPUs.", "Of these, the runs added for the analysis of the shells (methods run: r²SCAN) used 15 vCPU-minutes.", "Of these, the runs added for the analysis of the Fermi level (methods run: r²SCAN) used 8.5 vCPU-minutes.", "A calculation may also rest on runs that weren't added for it."]}}